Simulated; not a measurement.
{"subject": "Diffusion of one Ge adatom on bare GaN(10-10)", "series": ["Adatoms on bare GaN(10-10), in which the adatom changes", "Ge adatoms on bare faces of compounds and semiconductors, in which the substrate changes"], "substrate": "The cell has Ga₄₈N₄₈ and one adatom, in 10.85 × 10.35 Å at 118°, and is 24.6 Å high. The slab was cut from the bulk crystal, with 4 bilayers and a bare, relaxed back. The lowest 2 are held. Its lattice constants are r²SCAN+rVV10's. The clean slab was relaxed in each semilocal method, also from one random shake, which found nothing lower by over 0.02 eV.", "method": {"r²SCAN+rVV10": "Plane-wave PAW in the DFT code, with a cutoff of 510 eV (the middle of a smooth one), 2 × 2 k-points centred on Γ, Gaussian smearing of 0.01 eV extrapolated to zero, and a dipole correction. Spin is collinear, with a free moment. Each site and saddle is converged to 0.03 eV/Å on DFT's own forces, and each saddle's DFT curvature along its path is negative or nearly zero, unless a doubt says otherwise. Forces had an SCF tolerance of 1e-6 eV an atom, which is looser than the default. Each energy had the default, and the program's search for lower electronic states.", "rev-vdW-DF2": "Converged in the same way in the same cell, with a cutoff of 510 eV. Its points began at r²SCAN+rVV10's, and it had no search of its own for other sites or paths.", "PBEsol": "Converged in the same way in the same cell, with a cutoff of 510 eV. Its points began at r²SCAN+rVV10's, and it had no search of its own for other sites or paths.", "HSE06+D3(BJ)": "Single points on r²SCAN+rVV10's structures, at 510 eV, with the search for lower electronic states. D3 has its published weights, under which its coefficients can jump along a path, so the barriers are HSE06's without it. Only each route's highest saddle was repeated.", "search": "The learned potential PET-MAD-S v1.6.0 and then PET-OMat-S v1.0.0, corrected to this case's 47 r²SCAN+rVV10 points, proposed the structures. From 18 unlike places it found 2 sites and traced 6 paths between sites. Exchange with the surface's atoms isn't covered. Every energy here is DFT's, but which sites a saddle joins, and the stability of each point in other directions, rest on that corrected potential. Further rounds let routes stop at minima beneath the surface that lie above the lowest site, but DFT converged no lower route, so the sites and routes are the earlier rounds'.", "left_out": "The energies have no zero-point or thermal part, and no spin–orbit coupling. The cell is neutral, and the surface has no defects but those named."}, "known_errors": ["Against 87 measured barriers on flat faces, mostly of metals, r²SCAN+rVV10's median error is 26% (0.08 eV), more often too high than too low, which misses our mark of 20%. Between cases that share an adatom or a substrate and differ by over 0.1 eV, it has the right order in 169 of 186 pairs, with a mean error of 47% of the mean difference. The measurements have errors too, and those of different laboratories sometimes differ severalfold. Only 9 of them aren't on metals (Ge(001), Si(001), TiO2(110), graphene), and there the median error is 31% (0.09 eV), or 26% in PBEsol.", "Against 26 measured adsorption energies of metal atoms, nearly all on metals, r²SCAN+rVV10's median error is 26% (0.53 eV; always guessing the measured median gives 15%), and it binds too strongly in 21. That misses our mark of 10%.", "A harder search from other starts, begun on another potential, was made for 19 random cases of this sort (4 slower ones, on the less symmetric faces above all, had not ended, and may do worse). It changed 1 of 18 barriers by over 0.03 eV (+0.12 eV), and 3 more had a value in only one of the searches. Rearranged structures are only met by chance, and it met one over 0.1 eV below the usual search's lowest in 4 of those cases. In one its lowest site was 0.1 eV (3%) lower.", "Thicker or wider slabs of this sort weren't tried with an adatom."], "meanings": "An adsorption energy is from the clean slab and the free atom, and is negative where the atom binds. A barrier for hopping is the highest saddle on the lowest route that was found from the adatom's lowest site to a copy of it, less that site's energy. A structure counts as rearranged, and not as a site, if an atom of the slab has left its place, or if the adatom lies over 2 Å below where it would touch the slab from above (by covalent radii).", "doubts": ["Some of these results are doubtful; see the notes after them."], "energies_eV": {"barrier for hopping, in the easiest direction": {"r²SCAN+rVV10": 0.468, "rev-vdW-DF2": 0.472, "PBEsol": 0.482, "HSE06": 0.595}, "barrier for hopping, in any other direction": {"r²SCAN+rVV10": 1.622, "rev-vdW-DF2": 1.705, "PBEsol": 1.544, "HSE06": 1.802}, "adsorption energy": {"r²SCAN+rVV10": -3.034, "rev-vdW-DF2": -3.102, "PBEsol": -3.136, "HSE06+D3(BJ)": -3.105}, "adsorption energy in the rearranged structure": {"r²SCAN+rVV10": -3.519}}, "agreement_between_methods": ["The barrier for hopping spans 0.127 eV among these 4 methods, or 25% of their mean size.", "The adsorption energy spans 0.102 eV among these 4 methods, or 3% of their mean size.", "They agree on the sign of each energy that more than one of them gives."], "rates_per_second": {"about": "At 25, 100, 250 and 400 °C, for crossing one copy of that saddle from the site that its barrier counts from, by transition-state theory with no tunnelling or recrossing. Every method takes r²SCAN+rVV10's prefactors, which treat the adatom alone, on a held slab, as a quantum harmonic oscillator. The prefactors haven't been checked against measurements, and an error of 0.1 eV in a barrier changes a rate 49-fold at 25 °C and 5.6-fold at 400 °C.", "hopping, in the easiest direction": {"prefactor": "4.3e12, 4.3e12, 4.3e12, 4.3e12 (from vibrations of 1.5, 4.3 and 6.6 THz at the site, and 1.4 and 7.1 THz across the saddle)", "r²SCAN+rVV10": "5.3e4, 2.1e6, 1.3e8, 1.3e9", "rev-vdW-DF2": "4.5e4, 1.8e6, 1.2e8, 1.3e9", "PBEsol": "3.1e4, 1.3e6, 9.7e7, 1.1e9", "HSE06": "3.8e2, 4.0e4, 7.9e6, 1.5e8", "fastest_over_slowest": "1.4e2, 52, 17, 8.9"}, "hopping, in any other direction": {"prefactor": "4.3e12, 4.3e12, 4.3e12, 4.3e12 (assumed to be that for hopping in the easiest direction, so these rates may be tenfold off or more)", "r²SCAN+rVV10": "1.7e-15, 5.3e-10, 1.0e-3, 3.1e0", "rev-vdW-DF2": "6.5e-17, 4.0e-11, 1.6e-4, 7.4e-1", "PBEsol": "3.4e-14, 6.0e-9, 5.7e-3, 1.2e1", "HSE06": "1.5e-18, 2.0e-12, 1.9e-5, 1.4e-1", "fastest_over_slowest": "2.3e4, 3.1e3, 3.1e2, 85"}}, "routes_in_r²SCAN+rVV10": {"barrier for hopping, in the easiest direction": "The route runs along [1-210]. On the corrected potential the route has 1 move, of 3.2 Å, and advances by (-2.8, -1.5) Å.", "barrier for hopping, in any other direction": "The route runs across [1-210]. On the corrected potential the route has 2 moves, of 1.3 and 3.8 Å, and advances by (2.5, -4.5) Å."}, "sites_and_saddles_in_r²SCAN+rVV10": {"lowest site": {"nearest_neighbours_A": "1 N at 1.96, 1 Ga at 2.64", "height_over_the_clean_slab's_outermost_atom_A": 1.73, "most_displaced_atom_of_the_slab": "Ga, by 0.48 Å", "adatom's_Bader_charge_e": 0.5, "adatom's_Hirshfeld_moment_muB": 0.0, "highest_filled_and_lowest_empty_level_at_the_sampled_k_points_from_the_vacuum_eV": {"r²SCAN+rVV10": [-4.84, -3.82], "HSE06+D3(BJ)": [-5.03, -3.39]}, "atoms_around_the_adatom_A": "Ge 0.00 0.00 0.00; N 0.48 -0.88 -1.68; Ga -1.03 1.89 -1.53; Ga -1.27 -1.12 -2.62; Ga 1.63 0.45 -2.62; N -2.13 0.58 -2.64; N 0.67 2.10 -2.64; Ga 1.37 -2.52 -1.95; N -2.27 -2.43 -1.72; N 3.27 0.58 -1.72"}, "saddle of the hop in the easiest direction": {"energy_over_the_lowest_site_eV": 0.468, "nearest_neighbours_A": "1 N at 1.90, 1 Ga at 2.85", "height_over_the_clean_slab's_outermost_atom_A": 1.62, "most_displaced_atom_of_the_slab": "Ga, by 0.34 Å", "adatom's_Bader_charge_e": 0.51, "adatom's_Hirshfeld_moment_muB": 0.08, "highest_filled_and_lowest_empty_level_at_the_sampled_k_points_from_the_vacuum_eV": {"r²SCAN+rVV10": [-4.8, -4.1], "HSE06+D3(BJ)": [-4.9, -3.78]}, "adatom's_rough_share_of_the_motion_along_the_path": 0.61, "atoms_around_the_adatom_A": "Ge 0.00 0.00 0.00; N 0.22 -0.39 -1.84; Ga 1.12 -2.06 -1.61; Ga -1.55 -0.62 -2.58; Ga 1.37 0.97 -2.58; Ga -1.32 2.44 -1.57; N -2.54 -1.90 -1.62; N 2.99 1.10 -1.62; N -2.40 1.10 -2.52; N 0.40 2.62 -2.52"}, "saddle of the hop in another direction": {"energy_over_the_lowest_site_eV": 1.622, "nearest_neighbours_A": "2 Ga at 2.58", "height_over_the_clean_slab's_outermost_atom_A": 1.9, "most_displaced_atom_of_the_slab": "Ga, by 0.16 Å", "adatom's_Bader_charge_e": 0.2, "adatom's_Hirshfeld_moment_muB": 1.0, "cell's_moment_muB": 2.0, "highest_filled_and_lowest_empty_level_at_the_sampled_k_points_from_the_vacuum_eV": {"r²SCAN+rVV10": [-4.98, -4.35], "HSE06+D3(BJ)": [-5.25, -4.03]}, "adatom's_rough_share_of_the_motion_along_the_path": 0.88, "atoms_around_the_adatom_A": "Ge 0.00 0.00 0.00; Ga 1.43 0.72 -2.02; Ga -1.40 -0.81 -2.02; N 0.37 -0.70 -2.83; N 0.51 2.33 -1.94; N -2.24 0.84 -1.94; Ga -1.16 2.13 -2.76; Ga 1.30 -2.40 -2.72; N 2.99 -2.20 -1.90; N 0.20 -3.71 -1.90"}, "other site 1": {"energy_over_the_lowest_site_eV": 0.074, "nearest_neighbours_A": "1 N at 1.91, 1 Ga at 2.44", "height_over_the_clean_slab's_outermost_atom_A": 1.82, "most_displaced_atom_of_the_slab": "Ga, by 0.49 Å", "adatom's_Bader_charge_e": 0.6, "adatom's_Hirshfeld_moment_muB": 0.0, "highest_filled_and_lowest_empty_level_at_the_sampled_k_points_from_the_vacuum_eV": {"r²SCAN+rVV10": [-4.83, -3.82]}, "atoms_around_the_adatom_A": "Ge 0.00 0.00 0.00; N -0.13 0.23 -1.89; Ga 0.86 -1.58 -1.65; Ga 0.99 1.54 -2.70; Ga -1.84 0.01 -2.70; N 2.65 1.72 -1.81; N -2.89 -1.28 -1.81; N 2.50 -1.32 -2.70; N -0.26 -2.81 -2.70; Ga 3.51 0.14 -2.07; Ga -2.03 -2.87 -2.07; Ga -1.74 3.20 -2.09"}, "rearranged structure": {"energy_over_the_lowest_site_eV": -0.486, "nearest_neighbours_A": "1 N at 1.85, 2 N at 2.05", "height_over_the_clean_slab's_outermost_atom_A": 0.28, "most_displaced_atom_of_the_slab": "Ga, by 3.35 Å, with its neighbours 1 N at 2.10, 1 Ge at 2.90 Å", "adatom's_Bader_charge_e": 1.15, "adatom's_Hirshfeld_moment_muB": 0.0, "highest_filled_and_lowest_empty_level_at_the_sampled_k_points_from_the_vacuum_eV": {"r²SCAN+rVV10": [-5.01, -3.91]}, "atoms_around_the_adatom_A": "Ge 0.00 0.00 0.00; N -0.87 1.60 -0.34; N 1.67 0.18 -1.17; N -1.06 -1.31 -1.17; Ga 1.13 -2.08 1.68; Ga -2.57 1.46 -1.09; Ga 0.18 2.95 -1.09; Ga 2.71 1.63 -0.54; Ga -2.84 -1.39 -0.54; N 1.54 -2.83 -0.24; Ga -0.19 -3.03 -1.13; Ga 2.65 -1.49 -1.13; Ga -1.38 -0.73 -3.02; Ga 1.36 0.76 -3.02; N 1.87 3.21 -0.29; N -3.71 0.18 -0.29; N -2.33 0.96 -3.02; N 0.47 2.48 -3.02; N 0.31 -0.57 -3.94"}}, "clean_surface": {"band_edges_on_a_Γ_centred_2x2_mesh_from_the_vacuum_eV": {"r²SCAN+rVV10": [-5.87, -3.9], "HSE06+D3(BJ)": [-6.27, -3.46]}, "the_same_at_the_k_points_of_the_adatom's_runs,_which_can_miss_the_edges": {"r²SCAN+rVV10": [-5.87, -3.91], "HSE06+D3(BJ)": [-6.27, -3.46]}}, "free_atom": {"moment_muB": {"r²SCAN+rVV10": 2.0, "rev-vdW-DF2": 2.0, "PBEsol": 2.0, "HSE06+D3(BJ)": 2.0}}, "notes_on_the_results": {"doubts": ["r²SCAN+rVV10 converged on a lower minimum than the one given, which the search's last paths don't include, so it may have missed a lower site.", "The search met a structure in which the atom has gone beneath the surface, or displaced or reacted with its atoms, and which is 0.49 eV lower in r²SCAN+rVV10. So any barriers are those of a metastable adatom, and the barrier to that structure, which wasn't calculated, may be lower.", "For the saddle of the hop in another direction, the program warned in r²SCAN+rVV10 of uncompensated moments.", "In r²SCAN+rVV10, rev-vdW-DF2 and HSE06+D3(BJ) the spin differs between a site and its saddle. The barrier assumes that it changes freely, and a crossing of the two states elsewhere on the path could lie higher."]}, "run_times": ["r²SCAN+rVV10 relaxation of a clean slab (96 atoms): 100 s on 16 vCPUs (AMD EPYC).", "search for sites and paths on the learned potential PET-MAD-S v1.6.0 (97 atoms): 248 s on 8 vCPUs (AMD EPYC).", "r²SCAN+rVV10 single points that steer the search in the DFT code, 10 runs (97 atoms): 151 to 729 s each on 16 vCPUs (AMD EPYC, AMD EPYC 9755, Intel Xeon).", "search for sites and paths on the learned potential PET-OMat-S v1.0.0, corrected to the DFT points so far, 6 runs (97 atoms): 233 to 570 s each on 8 vCPUs (AMD EPYC, Intel Xeon).", "r²SCAN+rVV10 points that settle a minimum, and its search for lower states, in the DFT code, 3 runs (97 atoms): 334 to 779 s each on 16 vCPUs (Intel Xeon).", "r²SCAN+rVV10 points that settle a saddle, and its search for lower states, in the DFT code, 3 runs (97 atoms): 475 to 1,288 s each on 16 vCPUs (AMD EPYC, Intel Xeon).", "r²SCAN+rVV10 single point of a clean slab, with the search for lower states, in the DFT code (96 atoms): 75 s on 16 vCPUs (AMD EPYC).", "r²SCAN+rVV10 states of a free atom in the DFT code (1 atoms): 141 s on 8 vCPUs (AMD EPYC).", "r²SCAN+rVV10 single point of a clean slab, for its band edges, in the DFT code (96 atoms): 11 s on one H200.", "r²SCAN+rVV10 single points for the adatom's vibrations in the DFT code, 3 runs (97 atoms): 155 to 487 s each on 16 vCPUs (AMD EPYC 9755, Intel Xeon 6975P-C).", "rev-vdW-DF2 relaxation of a clean slab, 2 runs (96 atoms): 28 to 140 s each on 16 vCPUs (AMD EPYC).", "rev-vdW-DF2 single point of a clean slab, with the search for lower states, in the DFT code (96 atoms): 91 s on 16 vCPUs (AMD EPYC).", "rev-vdW-DF2 states of a free atom in the DFT code (1 atoms): 90 s on 8 vCPUs (AMD EPYC).", "rev-vdW-DF2 points that settle a minimum, and its search for lower states, in the DFT code, 2 runs (97 atoms): 257 to 267 s each on 16 vCPUs (Intel Xeon).", "rev-vdW-DF2 points that settle a saddle, and its search for lower states, in the DFT code, 3 runs (97 atoms): 308 to 584 s each on 16 vCPUs (Intel Xeon).", "PBEsol relaxation of a clean slab, 2 runs (96 atoms): 22 to 100 s each on 16 vCPUs (AMD EPYC).", "PBEsol single point of a clean slab, with the search for lower states, in the DFT code (96 atoms): 62 s on 16 vCPUs (AMD EPYC).", "PBEsol states of a free atom in the DFT code (1 atoms): 46 s on 8 vCPUs (AMD EPYC).", "PBEsol points that settle a minimum, and its search for lower states, in the DFT code, 2 runs (97 atoms): 206 to 336 s each on 16 vCPUs (Intel Xeon).", "PBEsol points that settle a saddle, and its search for lower states, in the DFT code, 3 runs (97 atoms): 317 to 1,114 s each on 16 vCPUs (Intel Xeon).", "HSE06+D3(BJ) single point of a clean slab, with the search for lower states, in the DFT code (96 atoms): 38 s on one H200.", "HSE06+D3(BJ) states of a free atom in the DFT code (1 atoms): 131 s on 8 vCPUs (Intel Xeon).", "HSE06+D3(BJ) single point of a clean slab, for its band edges, in the DFT code (96 atoms): 11 s on one H200.", "HSE06+D3(BJ) single points, with the search for lower states, in the DFT code (97 atoms): 170 s on one H100."]}